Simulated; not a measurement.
{"formula": "He", "space_group": "Fm-3m", "property": "spin–orbit splittings at the band edges", "method": {"name": "r²SCAN with spin–orbit coupling", "program": "our DFT code", "known_error": "In our tests on 11 semiconductors with no atom heavier than tellurium, r²SCAN's split-off energies were typically 5% under the measured ones (in Carrier and Wei, arXiv:cond-mat/0403409), while its gaps are usually too narrow, and its spin splittings have had only one test against measurement (Sakano et al., arXiv:1205.3005)."}, "notes": ["The bands, and so the gap, were made self-consistent with spin–orbit coupling, with no atom moved.", "The crystal has an inversion, which with time reversal keeps every level twofold, so no band's spins are split.", "Coordinates of k are in the reciprocal axes of the conventional cell.", "The remaining notes are on the crystal's structure and ground state.", "In a crystal of molecules, the gap in r²SCAN+rVV10 was typically 35 to 45% narrower than by G₀W₀ in our tests."], "structure": {"cell": {"a": 6.428}, "sites": [["He", "4a", 0, 0, 0]], "relaxed_in": "r²SCAN+rVV10", "starting_structure": "a calculated one from the Materials Project"}, "values": {"r²SCAN_gap_without_the_coupling_eV": 18.24, "r²SCAN_gap_with_the_coupling_eV": 18.24, "valence_top_at": "near k = (1, 0.22, 0)", "conduction_bottom_at": "Γ", "valence_spin_splitting_meV": 0, "valence_spin_splitting_coefficient_α_eV_Å": 0, "conduction_spin_splitting_meV": 0, "conduction_spin_splitting_coefficient_α_eV_Å": 0}, "ground_state": {"method": "r²SCAN+rVV10", "program": "our DFT code", "energy_above_hull_meV_per_atom": 0, "magnetic_order": "none"}, "notes_on_the_results": {"notes": ["Without the coupling, neither edge is a threefold level that lies clear of the other bands, so no split-off energy is given.", "The remaining notes are on the crystal's structure and ground state.", "Solid He's energy hardly depends on its volume, so the relaxed volume and density say little. In our tests in r²SCAN, with and without dispersion, hcp He ended at 50 to 62 Å³ per atom in our DFT code, and at 39 to 42 in VASP."]}, "run_times": {"this_property": ["Our DFT code, r²SCAN single point, 2 runs (1 atom): 4 s (5×5×5 k-mesh) and 4 s (8×8×8 k-mesh) on 4 vCPUs (AMD EPYC).", "Our DFT code, r²SCAN single point with band energies, 2 runs (1 atom, 5×5×5 k-mesh): 4 s (bands at 48 k-points) and 4 s (bands at 9 k-points) on 4 vCPUs (AMD EPYC).", "Our DFT code, r²SCAN+SOC single point with band energies (1 atom, 5×5×5 k-mesh, with a search for the band edges over many further k-points): 5 s on 4 vCPUs (AMD EPYC).", "Together these used 84 vCPU-seconds."]}}